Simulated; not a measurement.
{"formula": "MgNi2H3", "space_group": "Cmce", "property": "Seebeck coefficient against doping and temperature", "of": {"carriers": "holes"}, "method": {"name": "Boltzmann equation at a constant relaxation time, on r²SCAN's bands with spin–orbit coupling", "program": "The DFT code and BoltzTraP2 26.3.1", "known_error": "In our tests on six undoped semimetals at 300 K, it had the wrong sign in four, and missed the measured coefficients by 9 to 177 μV/K. In later tests with the DFT code on ScAs and WSi₂, whose bands overlap by over 1 eV, it had the right signs, and missed their small coefficients by up to 7 μV/K. Our only test on a doped crystal whose bands overlap by over 0.1 eV in r²SCAN was Cu₃SbSe₄, which is really a semiconductor, and there it missed measured coefficients by up to 340 μV/K."}, "notes": ["Each mass is that of one parabolic band with as many holes and the same conductivity or Seebeck coefficient. Those are of the holes alone, and count the undoped crystal's own among them.", "The values without an axis are for grains of all orientations side by side.", "While one sign of carrier conducts, the coefficient depends on how the relaxation time changes with energy, and not on its length. The second set of values has scattering in proportion to the density of states, which in doped crystals missed measurements by more, nearly always falling short, and sometimes had the wrong sign. Among undoped semimetals it had the measured sign in CoSi, NbP, NbAs, TaAs and ScAs, but on r²SCAN's bands not in Fe₂VAl.", "Doping only moves the Fermi level in the static crystal's bands, which is crude at 10²¹ per cm³. Phonon drag and polarons are left out, and whether the crystal can be so doped or so heated isn't calculated."], "caution": "Some of these results are doubtful; see the notes after them.", "structure": {"cell": {"a": 4.461, "b": 8.764, "c": 4.643}, "sites": [["Mg", "4a", 0, 0, 0], ["Ni", "8f", 0, 0.1847, 0.4483], ["H", "4b", 0.5, 0, 0], ["H", "8e", 0.25, 0.2878, 0.25]], "relaxed_in": "r²SCAN", "starting_structure": "a calculated one from the Open Quantum Materials Database"}, "values": {"net_doping_per_cm3": [1e+18, 1e+19, 1e+20, 1e+21], "seebeck_coefficient_microvolt_per_K": {"300 K": [0, 0, 0, 0], "600 K": [2, 2, 1, 0], "900 K": [2, 2, 2, 0]}, "seebeck_coefficient_with_scattering_by_density_of_states_microvolt_per_K": {"300 K": [-16, -16, -16, -18], "600 K": [-32, -32, -32, -35], "900 K": [-46, -46, -46, -50]}, "seebeck_coefficient_by_axis_microvolt_per_K": {"a": {"300 K": [-3, -3, -3, -4], "600 K": [-6, -7, -7, -7], "900 K": [-10, -10, -10, -11]}, "b": {"300 K": [14, 14, 13, 10], "600 K": [31, 31, 30, 24], "900 K": [48, 48, 47, 38]}, "c": {"300 K": [-4, -4, -4, -4], "600 K": [-7, -7, -8, -9], "900 K": [-11, -11, -11, -12]}}, "conductivity_over_relaxation_time_1e18_per_ohm_m_s": {"300 K": [330, 330, 330, 330], "600 K": [330, 330, 330, 330], "900 K": [320, 320, 320, 320]}, "conductivity_over_relaxation_time_by_axis_1e18_per_ohm_m_s": {"a": {"300 K": [410, 410, 400, 400], "600 K": [410, 410, 410, 400], "900 K": [410, 410, 410, 400]}, "b": {"300 K": [230, 230, 230, 250], "600 K": [220, 220, 220, 240], "900 K": [200, 200, 200, 220]}, "c": {"300 K": [350, 350, 350, 350], "600 K": [350, 350, 350, 350], "900 K": [350, 350, 350, 350]}}, "undoped_seebeck_coefficient_microvolt_per_K": {"300 K": 0, "600 K": 2, "900 K": 2}, "undoped_seebeck_coefficient_with_scattering_by_density_of_states_microvolt_per_K": {"300 K": -16, "600 K": -32, "900 K": -46}, "undoped_seebeck_coefficient_by_axis_microvolt_per_K": {"a": {"300 K": -3, "600 K": -6, "900 K": -10}, "b": {"300 K": 14, "600 K": 31, "900 K": 48}, "c": {"300 K": -4, "600 K": -7, "900 K": -11}}, "undoped_conductivity_over_relaxation_time_1e18_per_ohm_m_s": {"300 K": 330, "600 K": 330, "900 K": 320}, "undoped_conductivity_over_relaxation_time_by_axis_1e18_per_ohm_m_s": {"a": {"300 K": 410, "600 K": 410, "900 K": 410}, "b": {"300 K": 230, "600 K": 220, "900 K": 200}, "c": {"300 K": 350, "600 K": 350, "900 K": 350}}, "undoped_carriers_of_each_sign_per_cm3": {"300 K": 4.5e+21, "600 K": 4.5e+21, "900 K": 4.6e+21}, "fermi_level_below_the_valence_band_top_eV": {"300 K": [1.34, 1.34, 1.35, 1.38], "600 K": [1.33, 1.34, 1.34, 1.37], "900 K": [1.32, 1.32, 1.32, 1.36]}, "conductivity_mass_in_electron_masses": {"300 K": [0.63, 0.63, 0.64, 0.7], "600 K": [0.66, 0.66, 0.66, 0.72], "900 K": [0.7, 0.7, 0.71, 0.77]}, "seebeck_mass_in_electron_masses": {"300 K": [0.84, 0.84, 0.83, 0.77], "600 K": [0.93, 0.93, 0.92, 0.84], "900 K": [0.98, 0.98, 0.98, 0.91]}, "highest_power_factor_over_relaxation_time_1e10_W_per_m_K2_s": {"300 K": 0.0065, "600 K": 0.087, "900 K": 0.14}, "doping_at_that_power_factor_per_cm3": {"300 K": 1e+17, "600 K": 1e+17, "900 K": 1e+17}, "seebeck_coefficient_at_that_power_factor_microvolt_per_K": {"300 K": 0, "600 K": 2, "900 K": 2}, "overlap_of_these_bands_eV": 1.91}, "ground_state": {"method": "r²SCAN", "program": "dft", "energy_above_hull_meV_per_atom": 0, "magnetic_order": "none"}, "notes_on_the_results": {"notes": ["The undoped crystal's own electrons and holes change the coefficient by 10 μV/K or more up to 10²⁰ per cm³ at 300 K, up to 10²¹ at 600 K and up to 10²¹ at 900 K, and the second set's often at heavier doping and lower temperature too. Those values hang on the overlap, and on giving electrons and holes the same relaxation time. r²SCAN can close a real gap.", "The bands have an overlap of 1.91 eV, against an overlap of 1.92 eV without spin–orbit coupling. A narrow gap or an overlap can change much with the method, and these results with it.", "Within 0.3 eV of their top, the valence bands have maxima at the zone-boundary point k = (0, 0, 0.5) (one valley). Here k is in the reciprocal axes of the conventional cell. Valleys with a barrier of under 15 meV between them count as one.", "BoltzTraP2 interpolated the bands from 605 k-points that symmetry leaves distinct, and misses further points in and around the overlap by about 11 meV.", "If the real crystal has a gap, even HSE06 may leave it too narrow or closed, since the structure was relaxed without one, which can move the bonds that set it.", "The undoped values hang on the overlap, and the coefficient above all on the assumption that electrons and holes have the same relaxation time. At 600 and 900 K the two sets disagree even in its sign, so the bands alone don't settle it.", "The highest power factor is sought among the dopings of 10¹⁷ to 10²¹ per cm³ that give the coefficient the carriers' own sign, and leave the Fermi level within 0.5 eV of the overlap. At 300, 600 and 900 K it is still rising at one of those limits. At 300, 600 and 900 K its coefficient is under 100 μV/K in size, so the carriers' own conduction of heat would leave a poor thermoelectric."]}, "run_times": {"this_property": ["r²SCAN+SOC single point with band energies, 3 runs (12 atoms, 640 k-points): from 28 s (bands at 98 k-points) to 41 s (bands at 288 k-points) on 16 vCPUs (Intel Xeon), summing to 1.7 min.", "BoltzTraP2, band interpolation and Boltzmann transport (12 atoms, 14 bands, 605 irreducible k-points): 12 s on 4 vCPUs (AMD EPYC).", "BoltzTraP2, band interpolation and search for valleys (12 atoms, 14 bands, 605 irreducible k-points): 6 s on 4 vCPUs (AMD EPYC).", "Together these used 29 vCPU-minutes."]}}